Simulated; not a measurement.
{"subject": "InGaZnO₄ with Sr on 6.25% of the Zn sites (7.7×10²⁰ cm⁻³)", "series": ["Dopants on 6.25% of the Zn sites of InGaZnO₄ (7.7×10²⁰ cm⁻³)", "Sr on Zn in InGaZnO₄"], "host": {"name": "InGaZnO₄", "space_group": "R3m", "conventional_vectors_ang": {"a": [-1.655, 2.867, 0.0], "b": [3.311, 0.0, 0.0], "c": [0.0, 0.0, -25.765]}, "about": "Its lattice was relaxed beforehand in our DFT code, with r²SCAN. It's a crystal with its Ga and Zn in separate layers. Real IGZO has those mixed, and in transistors is mostly amorphous.", "conduction_edge_at": "Γ", "valence_edge_at": "0.33 of the way from Γ to Z"}, "cell": {"about": "One neutral dopant in a periodic cell with the undoped lattice, so the dopants form an ordered array, all of them substitutional, with no pairs, clusters or compensating defects. It doesn't show whether so much can be dissolved, or how much of it would be active in a real sample. In particular, one neutral dopant can't form a negative DX centre by taking another's electron.", "formula": "Zn15In16Ga16O64Sr", "nearest_dopants_apart_ang": 11.5, "vectors_ang": [[-6.621, 3.823, 8.588], [6.621, 3.823, 8.588], [0.0, 7.646, -8.588]]}, "structure": {"method": "r²SCAN in VASP 6.6.1 (our patched build), on a k-mesh of 3×3×3, through Γ, with our own optimiser. PBEsol first relaxed 6 starts with no symmetry in a cell of 63 atoms: the dopant on its site, with its neighbours moved out or in, with a bond broken in either of two ways, and shaken. r²SCAN then relaxed the lowest few there, each with the symmetry that it nearly had, and the best once more with no symmetry and a bond stretched. The lowest, and up to three others that might be lower at this concentration, were then relaxed in this cell. A form with less symmetry is taken only if it's lower by about 0.03 eV. In r²SCAN, a dopant whose valence differs from the replaced atom's began with a moment, and unless one is given lost it, or was lower without it. A hybrid's own relaxation, which wasn't run, might trap a carrier that this leaves free.", "site": "Zn site, beside 4 O", "point_group": "3m", "keeps_the_site's_symmetry": true, "dopant's_move_ang": 0.05, "atoms'_largest_offset_from_that_point_group_ang": 0.006, "bonds_ang": ["O 2.254", "O 2.318", "O 2.318", "O 2.318"], "the_replaced_atom's_bonds_ang": ["O 1.969", "O 1.993", "O 1.993", "O 1.993"], "atoms_near_the_dopant_ang": ["Sr 0.000 0.000 0.000", "O 0.000 0.006 -2.254", "O 1.914 -1.098 0.711", "O -1.914 -1.098 0.711", "O 0.000 2.207 0.708", "O 0.000 0.004 2.521", "Ga 1.702 -0.977 2.621", "Ga -1.702 -0.977 2.621", "Ga 0.000 1.969 2.620", "Zn -1.705 -2.920 0.026", "Zn 1.704 -2.920 0.026", "Zn -3.386 -0.007 0.026", "Zn 3.386 -0.007 0.026", "Zn 1.682 2.941 0.030", "Zn -1.682 2.941 0.030", "In 1.669 -0.957 -3.122", "In -1.669 -0.957 -3.122", "In 0.000 1.936 -3.115", "O -1.645 -2.835 -1.937", "O 1.645 -2.835 -1.937", "O -3.283 0.004 -1.936", "O 3.283 0.004 -1.936", "O 1.640 2.853 -1.934", "O -1.640 2.853 -1.934", "O 0.000 -3.794 0.603", "O 3.296 1.906 0.606", "O -3.296 1.906 0.606"]}, "lattice_strain": {"method": "r²SCAN in VASP 6.6.1 (our patched build): the doped cell's stress, less the undoped cell's and corrected for the plane waves' cutoff and the forces left on its atoms, over the host's stiffness. This is the strain that would free the cell, to first order, averaged over the dopant's orientations. It includes the free carriers' own effect. The bands below are at the undoped lattice, and the gap's further change is the undoped host's under this strain, in r²SCAN.", "known_error": "Against measured lattices, for 17 dopants in Si, Ge, diamond, GaAs, GaSb and two oxides, the median error in the strain over the dopants' density was 0.25 Å³, or 9%, with every sign right, which passed our check. In those oxides, Nb's in SrTiO₃ was 1% too large, and Sn's in In₂O₃ 37% too small. It has no layered host.", "mean_linear_strain_percent": 0.36, "by_axis_percent": {"across c": 0.195, "along c": 0.691}, "linear_strain_over_the_dopants'_density_ang3": 4.7, "gap's_further_change_eV": -0.05}, "bands": {"method": "Each method is a self-consistent run in VASP 6.6.1 (our patched build) on the structure above, with a Gaussian smearing of 0.08 eV and no spin–orbit coupling. Our own script unfolds its orbitals by projecting them on the host's Bloch states. A doped cell's band edge is where most of the weight of the host's edge state has gone, so the dopant's own states may lie in the gap beyond it. Where the dopant splits degenerate states, an edge or valley is the mean of those that fold onto one k-point of the cell. Changes are from the same cell with no dopant, and an edge's own shift is against the mean potential at the cores of the host's atoms beyond the dopant's neighbours. A share on an atom is that of the weight within all the atoms' spheres. Carriers count as free where over half of their orbital (or 35%, if that gives a whole number of them) lies on the host's few states nearest the edge, or nearly all on its nearest dozen, and the edge itself holds some. Two filled orbitals that share one such state evenly count as one. The plane waves reach 430 eV, with the PAW files Ga_d_GW, In_d_GW, O_GW, Sr_sv and Zn_GW. The array folds host states near the conduction edge onto each other, and the dopant's self-consistent potential mixes them. The scattering potential is the root-mean-square matrix element between those that first become nearly level, about 1.09 eV from the edge and 0.60 Å⁻¹ apart, times the cell's volume. Where a second band is nearly level at the same wavevector, the mean includes the element with it too, which may be zero by symmetry. In the Born approximation the rate of scattering between them goes as its square. It isn't a mobility, and says nothing of scattering between other states. It's left out where the dopant mixes them strongly with further levels.", "known_error": "For 11 isovalent dopants in tetrahedral hosts and In₂O₃, HSE06's change of gap, with the lattice free, always had the measured sign, and a median error of 0.02 eV, or 18% (15 to 34% in the meta-GGAs). It missed our check on the differences between one host's dopants. In our tests on F in ZnO and Al in Si, a cutoff of 620 eV with finer grids moved the meta-GGAs' change of gap, Fermi level and mass by at most 1%. For Al in 54 atoms of Si, a finer k-mesh moved HSE06's by 3%, 1% and under 1%. The array's shape matters. For 147 dopants in two shapes of cell, scaled to one concentration, r²SCAN's change of gap differed by a median of 0.012 eV (28% of it), and for one in ten by over 0.04 eV, or more than its own size. ", "r²SCAN, a meta-GGA": {"k_mesh": "3×3×3, through Γ", "spin": "It was run without spin.", "outcome": "It gives no free carriers.", "undoped_gap_eV": 1.746, "gap_change_eV": 0.085, "conduction_edge": {"shift_eV": 0.05, "weight_kept_percent": 97, "on_the_dopant_percent": 0.3}, "valence_edge": {"shift_eV": -0.034, "weight_kept_percent": 90, "on_the_dopant_percent": 0.3}, "gap_between_the_cell's_filled_and_empty_bands_at_the_k_points_run_eV": 1.83, "conduction_band_at_the_level_that_one_electron_for_each_dopant_would_reach": {"slope_over_the_undoped_band's": 0.99, "with_only_the_seven_nearest_put_down_to_the_array": 0.99, "with_the_array's_own_slowing": 0.98, "weight_kept_percent": 97, "on_the_dopant_percent": 0.2, "on_the_replaced_atom_when_undoped_percent": 0.5}, "scattering_potential_for_electrons_eV_ang3": 25.0}, "TASK, a meta-GGA made for band gaps": {"k_mesh": "3×3×3, through Γ", "spin": "It was run without spin.", "outcome": "It gives no free carriers.", "undoped_gap_eV": 2.672, "gap_change_eV": 0.082, "conduction_edge": {"shift_eV": 0.049, "weight_kept_percent": 97, "on_the_dopant_percent": 0.2}, "valence_edge": {"shift_eV": -0.034, "weight_kept_percent": 90, "on_the_dopant_percent": 0.3}, "gap_between_the_cell's_filled_and_empty_bands_at_the_k_points_run_eV": 2.754, "conduction_band_at_the_level_that_one_electron_for_each_dopant_would_reach": {"slope_over_the_undoped_band's": 0.99, "with_only_the_seven_nearest_put_down_to_the_array": 0.99, "with_the_array's_own_slowing": 0.98, "weight_kept_percent": 98, "on_the_dopant_percent": 0.2, "on_the_replaced_atom_when_undoped_percent": 0.5}, "scattering_potential_for_electrons_eV_ang3": 32.0}, "LAK, a meta-GGA made for gaps and bonding": {"k_mesh": "3×3×3, through Γ", "spin": "It was run without spin.", "outcome": "It gives no free carriers.", "undoped_gap_eV": 1.978, "gap_change_eV": 0.085, "conduction_edge": {"shift_eV": 0.05, "weight_kept_percent": 97, "on_the_dopant_percent": 0.3}, "valence_edge": {"shift_eV": -0.035, "weight_kept_percent": 90, "on_the_dopant_percent": 0.3}, "gap_between_the_cell's_filled_and_empty_bands_at_the_k_points_run_eV": 2.062, "conduction_band_at_the_level_that_one_electron_for_each_dopant_would_reach": {"slope_over_the_undoped_band's": 0.99, "with_only_the_seven_nearest_put_down_to_the_array": 0.99, "with_the_array's_own_slowing": 0.98, "weight_kept_percent": 98, "on_the_dopant_percent": 0.2, "on_the_replaced_atom_when_undoped_percent": 0.5}, "scattering_potential_for_electrons_eV_ang3": 22.0}, "no_result": {"HSE06": "It wasn't run in this cell."}, "agreement": "The methods agree on the number of free carriers. At the undoped lattice the gap widens in r²SCAN, TASK and LAK."}, "run_times": ["PBEsol relaxation of a doped cell in VASP, 6 runs (63 atoms): 312 to 1,136 s each on 8 vCPUs (AMD EPYC, Intel Xeon).", "r²SCAN relaxation of a doped cell in VASP, 3 runs (63 to 112 atoms): 2,707 to 9,617 s each on 32 vCPUs (AMD EPYC).", "r²SCAN bands of the doped cell in VASP (112 atoms): 1,994 s on 32 vCPUs (Intel Xeon).", "r²SCAN bands of the undoped cell in VASP (112 atoms): 1,329 s on 32 vCPUs (Intel Xeon).", "TASK bands of the doped cell in VASP (112 atoms): 3,957 s on 32 vCPUs (Intel Xeon).", "TASK bands of the undoped cell in VASP (112 atoms): 3,031 s on 32 vCPUs (AMD EPYC).", "LAK bands of the doped cell in VASP (112 atoms): 2,818 s on 32 vCPUs (AMD EPYC).", "LAK bands of the undoped cell in VASP (112 atoms): 1,080 s on 32 vCPUs (Intel Xeon).", "r²SCAN stress of the doped cell in VASP (112 atoms): 3,596 s on 32 vCPUs (Intel Xeon).", "r²SCAN stress of the undoped cell in VASP (112 atoms): 1,818 s on 32 vCPUs (AMD EPYC)."]}